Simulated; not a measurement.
{"formula": "Hf3ZrSi2", "space_group": "Fmm2", "property": "relaxed structure and formation energy", "method": {"name": "r²SCAN", "program": "dft", "known_error": "On alloys and other crystals with few anions or none in our tests, it missed measured formation enthalpies by 0.05 eV per atom and volumes by 1.5% on average. Its competing phases and elements may have used any of our builds. Put on one zero, their energies agreed within 0.13 meV per atom in nine of ten, but about one magnetic run in fifty ended in another state."}, "notes": ["A learned potential took the relaxation's first steps, and DFT finished it. No distortion of lower symmetry was looked for, except any that an order of spins or orbitals brings, so the crystal may be unstable against one.", "The values with spin–orbit coupling rest on a further run, with no atom moved. All the others leave it out.", "The hull is built from a list of measured and predicted phases of these elements, in the same method. Most of those were relaxed by a learned potential and then loosely by DFT, which in a few left the potential's cell as it was.", "In our tests the cohesive energies of 22 transition metals missed by 0.4 eV per atom on average, and a compound carries its elements' errors in proportion.", "The states at the Fermi level are averaged over about 0.1 eV.", "A label such as Hf1 counts that element's sites, in the structure's order.", "The formation energy is relative to hcp Hf, ω-Zr (lower in r²SCAN than its usual form) and diamond Si.", "Our list of phases has no other structure of this formula, so none was compared."], "values": {"formation_energy_eV_per_atom": -0.796, "energy_above_hull_meV_per_atom": 3, "cohesive_energy_eV_per_atom": 6.48, "band_gap_eV": 0.0, "states_at_fermi_level_per_eV_per_atom": 0.4, "unenhanced_sommerfeld_coefficient_mJ_per_K2_per_mol_of_atoms": 0.95, "density_g_per_cm3": 10.08, "volume_Å3_per_atom": 18.75, "magnetic_order": "none", "formation_energy_with_spin_orbit_eV_per_atom": -0.797, "band_gap_with_spin_orbit_eV": 0.0, "states_at_fermi_level_with_spin_orbit_per_eV_per_atom": 0.4, "dimensions_of_bonding": 3, "is_polar": true, "nearest_neighbours_Å": {"Si–Si": 2.6, "Hf–Si": 2.79, "Zr–Si": 2.81}, "neighbours": {"Hf1": "4 Si at 2.81 Å, 3 Zr (1 at 2.91 and 2 at 3.13 Å) and 8 Hf (4 at 3.32 and 4 at 3.51 Å)", "Hf2": "4 Si (2 at 2.79 and 2 at 2.80 Å), 7 Hf at 2.93 to 3.51 Å and 4 Zr (2 at 3.32 and 2 at 3.51 Å)", "Zr": "4 Si at 2.81 Å and 11 Hf at 2.91 to 3.51 Å", "Si": "2 Si at 2.60 Å, 6 Hf (2 at 2.79, 2 at 2.80 and 2 at 2.81 Å) and 2 Zr at 2.81 Å"}, "lowest_mixture_of_other_formulas": [{"formula": "Hf2Si", "space_group": "I4/mcm", "share_of_atoms": 0.75, "formation_energy_eV_per_atom": -0.789, "structure_is_from": "the Materials Project"}, {"formula": "Zr2Si", "space_group": "I4/mcm", "share_of_atoms": 0.25, "formation_energy_eV_per_atom": -0.827, "structure_is_from": "the Materials Project"}], "energy_above_that_mixture_meV_per_atom": 3}, "structure": {"cell": {"a": 5.199, "b": 9.322, "c": 9.283}, "sites": [["Hf", "4a", 0, 0, 0], ["Hf", "8c", 0, 0.1572, 0.3436], ["Zr", "4a", 0, 0, 0.6869], ["Si", "8b", 0.25, 0.25, 0.0931]], "relaxed_in": "r²SCAN", "before_relaxation": {"source": "a calculated one from the Open Quantum Materials Database", "space_group": "Fmm2", "cell": {"a": 5.214, "b": 9.34, "c": 9.297}, "sites": [["Hf", "4a", 0, 0, 0], ["Hf", "8c", 0, 0.1577, 0.343], ["Zr", "4a", 0, 0, 0.6859], ["Si", "8b", 0.25, 0.25, 0.0927]]}}, "notes_on_the_results": {"notes": ["The relaxed crystal is itself among the listed phases, one from OQMD.", "No lower state came from starting with parallel spins."]}, "run_times": {"relaxation_and_ground_state": ["The learned potential PET-MAD, first guess at the structure, which DFT may not use (6 atoms): 14 s on 4 vCPUs (AMD EPYC).", "r²SCAN single point, 5 runs (6 atoms): from 12 s (96 k-points, spin-polarised) to 23 s (768 k-points) on 4 vCPUs (AMD EPYC), summing to 91 s.", "r²SCAN relaxation (6 atoms, 7×7×7 k-mesh, 5 steps): 20 s on 4 vCPUs (AMD EPYC).", "r²SCAN relaxation (6 atoms, 768 k-points, 4 steps): 13 s on 16 vCPUs (AMD EPYC).", "r²SCAN single point with band energies (6 atoms, 360 k-points, bands at 367 k-points): 12 s on 16 vCPUs (AMD EPYC).", "r²SCAN single point with density of states (6 atoms, 6×6×6 k-mesh, 12×12×12 k-mesh for the density of states): 19 s on 4 vCPUs (AMD EPYC).", "r²SCAN+SOC single point with density of states (6 atoms, 6×6×6 k-mesh, 12×12×12 k-mesh for the density of states): 28 s on 16 vCPUs (AMD EPYC).", "Together these used 24 vCPU-minutes."]}}